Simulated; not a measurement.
{"formula": "K2TlNpF8", "space_group": "I-4m2", "property": "effective masses", "method": {"name": "r²SCAN without spin–orbit coupling or phonons, as the bare bands' conductivity masses, averaged over each edge's carriers at 300 K", "program": "The DFT code and BoltzTraP2 26.3.1"}, "notes": ["A carrier's mass is the harmonic mean over directions.", "The distance to the next band is the least at one k-point, among the states within 0.1 eV of the edge.", "A density-of-states mass is that of one band with both spins which would hold as many carriers.", "The moments are held in their order, which a real crystal may have lost at 300 K. Another order, even of nearly the same energy, can halve or double a heavy mass.", "Values are capped at 50 mₑ. A heavier mass is only rough, and the interpolation's noise can make it far too light.", "In reality an actinide's 5f bands are much changed by spin–orbit coupling and by correlation, which are left out, so the figures for any edge that is made of them are only a rough guide.", "Coordinates of k are in the reciprocal axes of the conventional cell.", "The remaining notes are on the crystal's structure and ground state.", "A partly filled 5f shell has several states in r²SCAN, and a calculation can end in one that is up to 0.1 eV per atom above the lowest, with another gap and another ranking of the magnetic orders.", "The ground state's moments on neptunium are the spins alone, without the orbital moments that spin–orbit coupling brings. The real moments on neptunium, and their order, may be quite different, or they may vanish.", "r²SCAN puts the filled 5f levels of neptunium too high and the empty ones too low, so the real gap may be much wider than r²SCAN's, as it was by 1.5 to 2 eV in our tests of three dioxides.", "r²SCAN can choose the wrong magnetic order, or give one to a crystal that really has none."], "caution": "Some of these results are doubtful; see the notes after them.", "structure": {"cell": {"a": 5.945, "c": 11.947}, "sites": [["K", "2a", 0, 0, 0], ["K", "2c", 0, 0.5, 0.25], ["Tl", "2b", 0, 0, 0.5], ["Np", "2d", 0, 0.5, 0.75], ["F", "16j", 0.2118, 0.2842, 0.8555]], "relaxed_in": "r²SCAN", "starting_structure": "a calculated one from the Alexandria database"}, "values": {"electron_mass_mₑ": 21, "electron_masses_by_direction_mₑ": {"in the ab plane": 44, "along c": 10}, "electron_density_of_states_mass_mₑ": 8.9, "effective_density_of_conduction_states_at_300_K_per_cm3": 6.7e+20, "conduction_bottom_at": "zone-boundary point k = (0, 0, 1)", "distance_to_the_next_conduction_band_of_its_spin_eV": 0.34, "distance_to_the_conduction_bottom_of_the_other_spin_eV": 1.38, "hole_mass_mₑ": 4.3, "hole_masses_by_direction_mₑ": {"in the ab plane": 2.9, "along c": "over 50"}, "hole_density_of_states_mass_mₑ": 4.5, "effective_density_of_valence_states_at_300_K_per_cm3": 2.4e+20, "valence_top_at": "zone-boundary point k = (0.5, 0.5, 0)", "distance_to_the_next_valence_band_of_its_spin_eV": 0.14, "distance_to_the_valence_top_of_the_other_spin_eV": 0.34}, "ground_state": {"method": "r²SCAN", "program": "dft", "energy_above_hull_meV_per_atom": 49, "magnetic_order": "ferromagnetic", "kind_of_order_is_decided_in_this_method": false}, "notes_on_the_results": {"notes": ["Holes, whose edge lies at the zone-boundary point k = (0.5, 0.5, 0): 2.92 mₑ in the ab plane and 190 along c, with a harmonic mean of 4.34. Their density-of-states mass, that of one band with both spins which would hold as many carriers as all their valleys do, is 4.49 mₑ. At the edge's own wavevector, the next band of its spin lies 0.23 eV lower. Among the states within 0.1 eV of the edge, that vertical distance falls to about 0.14 eV. The other spin's edge lies about 0.34 eV lower.", "The gap of these bands, 0.65 eV, is well under HSE06's, 1.88, so their edges may be other states than the real ones, or have other shapes.", "The remaining notes are on the crystal's structure and ground state.", "The magnetic order is undecided, since the lowest states are too close to rank with confidence.", "The gap depends on the order: in r²SCAN and on the same k-points, another state, with opposed spins and no net moment, has a gap that is 0.13 eV wider."], "on_the_method": {"known_error": "We have no test on magnets or on bands as narrow as its electrons' and holes', whose masses depend strongly on the functional, and whose real carriers often hop as small polarons."}}, "run_times": {"this_property": ["r²SCAN single point with band energies, 4 runs (12 atoms, 200 k-points, spin-polarised): from 14 s (bands at 30 k-points) to 79 s (bands at 320 k-points) on 16 vCPUs, summing to 2.8 min.", "r²SCAN single point with band energies (12 atoms, 200 k-points, bands at 4 k-points, spin-polarised): 33 s on 4 vCPUs (AMD EPYC).", "BoltzTraP2, band interpolation and Boltzmann transport (12 atoms, 6 bands, 120 irreducible k-points): 6 s on 4 vCPUs (AMD EPYC).", "Together these used 48 vCPU-minutes."]}}